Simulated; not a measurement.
{"step": "ZrCp2Cl2* + AlH2* → ZrCp2Cl* + AlH2Cl*", "abbreviations": {"Cp": "cyclopentadienyl, C5H5"}, "face": "D0₂₃-ZrAl₃(110)", "about": "Part of a network of reactions for the thermal atomic layer deposition of ZrAl3 on itself. The slab was cut from the crystal at rev-vdW-DF2's lattice (a = 4.007, c = 17.296 Å), and is 8.6 Å thick, with its lowest 57% of atoms held and Al outermost. In rev-vdW-DF2 it had the lowest surface energy of 26 endings of 5 low-index faces that aren't polar, each in its smallest cell, at chemical potentials midway between those of the film's equilibria with its two neighbouring solids. In rev-vdW-DF2's tests of this slab with Cl, CO and an adatom, a finer k-mesh than the energies' moved an energy of adsorption by up to 0.03 eV (1.9%), a wider cell (where the site was the same) by 0.01 eV (0.7%), and more held layers by 0.05 eV (3.6%), where the percentages are of those energies' mean size. The film is taken to be this form of the crystal, though it may grow in another, or be amorphous.", "method": "Plane-wave PAW DFT in our DFT code. rev-vdW-DF2 made the structures and vibrations, from starts that learned potentials proposed, and r²SCAN+rVV10, optB88-vdW and RPBE are single points on those structures. optB88-vdW is close kin to rev-vdW-DF2, so their agreement shows little, and RPBE has no dispersion, so it binds large fragments too weakly. A star marks what is adsorbed. Each fragment is alone in its cell on a clean face, where a film that grows is crowded and rough. Energies are electronic, with no zero-point energy unless they say so. The slab is Al110Zr30, with its lowest 80 atoms held, in a cell of 2.45 nm² by 30 Å, with a dipole correction. Its k-mesh is 2×2 shifted for structures and 2×2 shifted for energies, which are extrapolated from a Gaussian smearing of 0.2 eV. Each energy had a search for lower electronic states. rev-vdW-DF2's also tested for a magnet, and the other methods have spin only where it found one. Wavenumbers are with the slab held still, so by the reduced mass the stretch of a bond to one of its atoms is too low, by up to about half where that atom is much the lighter. Reactants and products are each at their lowest found, and apart, from runs that aren't among those timed here. For a metal complex that any cycle doses, a whole silane, H2, O2, O3 and N2O, that is only among the forms in which it lands from the gas. Atoms count as bonded within 1.22 times the sum of their covalent radii plus 0.1 Å, and hollows of different stacking aren't told apart.", "search": "The learned potential PET-MAD began 18 scans and 40 guesses with the bonds half made, and refined the lowest. Another learned potential climbed from 32 copies of the lowest tops. DFT tried 4 of the lowest paths, and a lower one may exist. Moves between sites and conformers are taken to be faster than the step. One calculator jumped between all these structures, which is the likely cause of any warning on its trajectory's energy.", "known_errors": ["Against 15 barriers of small molecules on Ru, Rh, Ir and NiAl, derived from measurements (three are those of functionals that match molecular beams, one of them RPBE), the mean absolute error was 0.41 eV (46% of the mean size) in rev-vdW-DF2, 0.50 (55%) in r²SCAN+rVV10, 0.35 (39%) in optB88-vdW and 0.16 (18%) in RPBE. On average rev-vdW-DF2 put the 7 from the gas 0.56 eV (77%) too low, the 5 splittings on the surface 0.29 eV (31%) too low and the 3 recombinations 0.28 eV (22%) too high. In rev-vdW-DF2, 29 differences between them of over 0.2 eV (0.87 on average) were 58% off, and 86% had the right sign. So rev-vdW-DF2 missed our pass mark (0.2 eV and 25%, with differences under 50% off and 85% right in sign). RPBE met it. Trends between faces are barely tested. No measured case had a halogen, a precursor or a large ligand, or was on Mo or a silicide.", "In all 26 whole reactions that were checked against tabulated enthalpies (of metal halides, carbonyls and RuO₄), all four methods put the way from the gaseous precursor to the film too far uphill, by a mean 1.6 to 1.9 eV a molecule (47% to 57% of the mean size). Their spread doesn't show this error, and how it's shared among the steps is unknown.", "A random 162 steps were searched again on PET-MAD alone, about three times as hard and from another seed. In rev-vdW-DF2 its top was over 0.1 eV lower (about 14% of a typical barrier) in 24, and that much higher in 11. Only 10 of the lower ones were converged saddles that lead to the products, and those were at most 0.5 eV lower.", "As a test of the program alone, VASP made r²SCAN+rVV10 single points on the same structures for 1099 steps of smaller fragments without spin. Its barriers differed from our DFT code's by a mean 0.004 eV (0.6% of their mean size), and by at most 0.03."], "outcome": "On the lowest proposed path DFT couldn't converge this step's saddle, so the barrier is only an estimate, which may be too high or too low. The top is no stationary point: DFT relaxed it with its reacting coordinates held where PET-MAD's path was highest, and with springs on any other bond within the adsorbate that was about to part. ", "reaction_energy_eV": {"rev-vdW-DF2": -0.68, "r²SCAN+rVV10": -0.69, "optB88-vdW": -0.67, "RPBE": -0.49, "range": "0.20 eV, 32% of their mean size (0.02 eV without RPBE)", "signs": "agree"}, "in_rev-vdW-DF2": {"apart": {"ZrCp2Cl2*": "Cl to 1 Al (×2)", "AlH2*": "Al to 3 Al and 1 Zr; H to 1 Al", "AlH2Cl*": "Al to 2 Al and 1 Zr; H to 1 Al (×2)", "ZrCp2Cl*": "Zr to 1 Al; Cl to 1 Al"}, "at_the_top": {"bonds_to_the_slab_Å": {"Cl22–Al(s)": [2.5], "Al24–Al(s)": [2.67, 2.96, 3.03], "Al24–Zr(s)": [2.78], "H26–Al(s)": [1.74]}, "own_bonds_Å": {"Zr1–C2": 2.5, "Zr1–C4": 2.54, "C2–C4": 1.42, "Zr1–C6": 2.53, "C4–C6": 1.41, "Zr1–C8": 2.5, "C6–C8": 1.43, "Zr1–C10": 2.49, "C2–C10": 1.43, "C8–C10": 1.42, "Zr1–C12": 2.5, "Zr1–C14": 2.5, "C12–C14": 1.43, "Zr1–C16": 2.53, "C14–C16": 1.42, "Zr1–C18": 2.52, "C16–C18": 1.42, "Zr1–C20": 2.51, "C12–C20": 1.42, "C18–C20": 1.43, "Zr1–Cl22": 2.54, "Zr1–Cl23": 2.54, "Al24–H25": 1.6, "Al24–H26": 1.82}, "bader_charge_e": -0.9, "bader_charges_e": {"Zr1": 1.99, "C2": -0.17, "C4": -0.12, "C6": -0.15, "C8": -0.16, "C10": -0.15, "C12": -0.15, "C14": -0.17, "C16": -0.12, "C18": -0.14, "C20": -0.14, "Cl22": -0.77, "Cl23": -0.7, "Al24": 1.0}, "work_function_eV": {"clean": 4.21, "with_it": 3.48}, "d_band_centre_of_the_bonded_atoms_when_clean_eV": 1.24, "largest_move_of_a_slab_atom_Å": 0.19, "wavenumbers_cm-1": "9 31 40 48 51 55 61 66 99 102 127 144 154 165 191 219 224 248 259 269 282 308 332 343 412 466 524 590 597 601 602 788 788 800 801 809 820 830 830 831 834 881 894 905 907 1002 1003 1010 1012 1051 1052 1055 1058 1067 1122 1124 1247 1248 1335 1353 1358 1361 1364 1422 1424 1429 1430 1813 3086 3128 3134 3135 3137 3140 3147 3155 3160 3163", "structure_Å": "Zr1 0.00 0.00 4.11; C2 0.38 -2.36 4.86; H3 -0.40 -2.87 5.42; C4 0.56 -2.39 3.45; H5 -0.09 -2.90 2.74; C6 1.68 -1.60 3.12; H7 2.05 -1.41 2.11; C8 2.23 -1.09 4.33; H9 3.11 -0.46 4.42; C10 1.44 -1.57 5.41; H11 1.61 -1.40 6.46; C12 0.04 0.97 6.41; H13 0.83 0.69 7.10; C14 -1.22 0.32 6.27; H15 -1.56 -0.56 6.81; C16 -1.97 1.04 5.30; H17 -2.97 0.79 4.95; C18 -1.18 2.11 4.83; H19 -1.46 2.81 4.06; C20 0.07 2.07 5.52; H21 0.89 2.76 5.39; Cl22 1.16 1.63 2.55; Cl23 -1.91 -0.59 2.56; Al24 -3.77 1.81 1.23; H25 -3.51 2.20 2.75; H26 -5.42 1.07 1.49; Al(s) 1.41 1.47 0.07; Zr(s) -3.30 1.93 -1.51; Al(s) -3.44 4.49 0.03; Al(s) -3.21 -0.73 -0.34; Al(s) -5.80 0.76 -0.17"}}, "notes": ["ZrCp2Cl2* is taken as it lands from the gas, with no full bond from its Zr to the slab. A form with one may be much lower, and may be the one in which it lands on another face.", "Whatever has over nine atoms other than H is in a wider cell than the rest. Each energy is taken against its own cell's clean slab."], "run_times": ["a search for a fragment's poses with the learned potential PET-MAD (163 atoms): 2,046 s on 16 vCPUs (AMD EPYC).", "a search for a step's saddles with the learned potential PET-MAD (166 atoms): 3,397 s on 16 vCPUs (AMD EPYC).", "rev-vdW-DF2 search for a saddle and its ends in our DFT code, with the learned potential PET-MAD choosing the steps, 2 runs (166 atoms): 3,256 to 3,482 s each on 16 vCPUs (AMD EPYC).", "rev-vdW-DF2 relaxation of a slab in our DFT code (140 atoms): 65 s on 16 vCPUs (AMD EPYC).", "rev-vdW-DF2 single point on a slab in our DFT code, with a search for lower electronic states, 3 runs (140 to 166 atoms): 97 to 773 s each on 16 vCPUs (Intel Xeon).", "r²SCAN+rVV10 single point on a slab in our DFT code, with a search for lower electronic states, 2 runs (140 to 166 atoms): 175 to 301 s each on 16 vCPUs (AMD EPYC, Intel Xeon).", "optB88-vdW single point on a slab in our DFT code, with a search for lower electronic states, 2 runs (140 to 166 atoms): 56 to 155 s each on 16 vCPUs (AMD EPYC, Intel Xeon).", "RPBE single point on a slab in our DFT code, with a search for lower electronic states, 2 runs (140 to 166 atoms): 41 to 61 s each on 16 vCPUs (AMD EPYC).", "searches for saddles and their ends with a learned potential, and not DFT (166 atoms): 38 s on one shared H100.", "rev-vdW-DF2 force constants of an adsorbate by finite differences in our DFT code, 2 runs (166 atoms): 2,542 to 3,138 s each on 16 vCPUs (AMD EPYC, Intel Xeon).", "a run of our DFT code that needed more memory, 3 runs (166 atoms): 1,121 to 4,010 s each on 16 vCPUs (Intel Xeon).", "rev-vdW-DF2 force constants of an adsorbate by finite differences in our DFT code, 3 runs (166 atoms): 982 to 2,524 s each on 32 vCPUs (AMD EPYC, Intel Xeon)."]}